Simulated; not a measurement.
{"formula": "Ag2Hf(PO4)2", "space_group": "P-3", "property": "phonon spectrum", "method": {"name": "harmonic phonons by finite displacements in r²SCAN", "program": "Our DFT code for the forces and phonopy 4.13 for the interpolation, with our own scripts for the force constants and sums", "known_error": "In our tests of r²SCAN, 11 of 136 crystals with a measured structure had an imaginary mode, and in 7 crystals whose lowest mode was at 20i to 73i cm⁻¹, VASP's lay within 9 cm⁻¹ of it."}, "notes": ["The force constants are from frozen waves at 4 distinct wavevectors, on a superlattice that is at least 10 Å across.", "The LO–TO splitting is from Born charges and ε∞ found by perturbation theory in our DFT code with r²SCAN.", "The optical frequencies at Γ are without the shift of the longitudinal modes.", "The zone's boundary is listed only where a wave doubles the cell.", "The dispersion's lines are in the reciprocal axes of the conventional cell, and run from Γ up to the wave that doubles the primitive cell. A point with * is interpolated, which is least sure for the lowest branches, and can make a real mode imaginary. At ζ = 0 the longitudinal modes have their shift for that direction.", "A negative frequency is an imaginary one.", "The values leave out spin–orbit coupling.", "The remaining notes are on the crystal's structure and ground state.", "r²SCAN puts Cu's and Ag's filled d levels too high, so such a compound's gap is typically 0.8 to 1.5 eV too narrow, and can close."], "caution": "Some of these results are doubtful; see the notes after them.", "values": {"has_imaginary_modes": true, "most_imaginary_frequency_cm-1": -39, "most_imaginary_at": "L", "highest_frequency_cm-1": 1219, "optical_frequencies_at_gamma_cm-1": [47, 47, 51, 51, 89, 89, 103, 103, 108, 148, 200, 203, 203, 209, 209, 227, 346, 375, 389, 389, 420, 420, 533, 551, 574, 574, 579, 579, 956, 956, 980, 980, 984, 1023, 1140, 1208], "highest_longitudinal_frequency_at_gamma_cm-1": 1219, "frequencies_at_zone_boundary_cm-1": {"L": [-39, 38, 50, 51, 58, 67, 83, 93, 105, 110, 136, 139, 153, 175, 191, 214, 225, 241, 252, 313, 324, 398, 405, 417, 419, 527, 533, 580, 584, 599, 605, 964, 976, 983, 984, 996, 1108, 1151, 1171], "A": [15, 15, 38, 38, 69, 69, 82, 86, 86, 106, 106, 111, 118, 201, 201, 207, 207, 215, 234, 380, 382, 388, 388, 421, 421, 552, 554, 574, 574, 579, 579, 956, 956, 980, 980, 1008, 1023, 1208, 1219], "M": [17, 39, 46, 52, 61, 79, 93, 96, 102, 108, 130, 144, 149, 174, 189, 216, 219, 239, 255, 320, 320, 396, 405, 419, 420, 527, 532, 579, 585, 603, 603, 964, 975, 984, 991, 993, 1113, 1153, 1163]}, "dispersion_cm-1": {"(ζ, 0, 0)": {"ζ = 0": [0, 0, 0, 47, 47, 51, 67, 89, 89, 103, 104, 108, 148, 200, 203, 209, 209, 227, 280, 346, 375, 389, 398, 420, 420, 533, 551, 574, 579, 579, 597, 956, 980, 980, 984, 1023, 1080, 1140, 1208], "ζ = 1/4*": [21, 37, 46, 55, 58, 62, 87, 92, 97, 104, 112, 134, 143, 188, 197, 213, 215, 230, 264, 330, 343, 398, 405, 415, 421, 524, 541, 579, 581, 597, 600, 960, 966, 985, 995, 1006, 1099, 1142, 1190], "ζ = 1/2": [17, 39, 46, 52, 61, 79, 93, 96, 102, 108, 130, 144, 149, 174, 189, 216, 219, 239, 255, 320, 320, 396, 405, 419, 420, 527, 532, 579, 585, 603, 603, 964, 975, 984, 991, 993, 1113, 1153, 1163]}, "(ζ, ζ, 0)": {"ζ = 0": [0, 0, 0, 47, 47, 51, 67, 89, 89, 103, 104, 108, 148, 200, 203, 209, 209, 227, 280, 346, 375, 389, 398, 420, 420, 533, 551, 574, 579, 579, 597, 956, 980, 980, 984, 1023, 1080, 1140, 1208], "ζ = 1/3*": [-28, 48, 50, 50, 56, 82, 82, 99, 99, 133, 133, 146, 150, 181, 181, 219, 235, 235, 237, 312, 312, 402, 409, 409, 424, 528, 528, 577, 589, 602, 602, 971, 973, 973, 999, 999, 1111, 1154, 1154], "ζ = 1/2": [17, 39, 46, 52, 61, 79, 93, 96, 102, 108, 130, 144, 149, 174, 189, 216, 219, 239, 255, 320, 320, 396, 405, 419, 420, 527, 532, 579, 585, 603, 603, 964, 975, 984, 991, 993, 1113, 1153, 1163]}, "(0, 0, ζ)": {"ζ = 0": [0, 0, 0, 47, 47, 51, 51, 89, 89, 103, 103, 108, 158, 203, 203, 209, 209, 215, 227, 375, 388, 389, 389, 420, 420, 551, 556, 574, 574, 579, 579, 956, 956, 980, 980, 1008, 1023, 1208, 1219], "ζ = 1/4*": [11, 11, 41, 41, 50, 61, 61, 88, 88, 104, 104, 108, 143, 202, 202, 208, 208, 215, 231, 376, 386, 389, 389, 420, 420, 551, 555, 574, 574, 579, 579, 956, 956, 980, 980, 1008, 1023, 1208, 1219], "ζ = 1/2": [15, 15, 38, 38, 69, 69, 82, 86, 86, 106, 106, 111, 118, 201, 201, 207, 207, 215, 234, 380, 382, 388, 388, 421, 421, 552, 554, 574, 574, 579, 579, 956, 956, 980, 980, 1008, 1023, 1208, 1219]}}, "density_of_states": {"bin_width_cm-1": 100, "percent_of_modes": [21, 16, 11, 7, 9, 13, 3, 0, 0, 11, 3, 6, 0], "percent_imaginary": 1.2}, "mean_frequency_cm-1": null, "zero_point_energy_meV_per_atom": null, "vibrational_entropy_J_per_K_mol_atoms": null, "isochoric_heat_capacity_J_per_K_mol_atoms": null}, "structure": {"cell": {"a": 5.025, "c": 8.416}, "sites": [["Ag", "2d", "1/3", "2/3", 0.3482], ["Hf", "1a", 0, 0, 0], ["P", "2d", "1/3", "2/3", 0.7901], ["O", "2d", "1/3", "2/3", 0.6119], ["O", "6g", 0.0652, 0.3614, 0.8556]], "relaxed_in": "r²SCAN", "starting_structure": "a calculated one, made by putting other elements into a structure from the Materials Project or the Crystallography Open Database and relaxing it with the learned potential PET-OMat"}, "ground_state": {"method": "r²SCAN", "program": "our DFT code", "energy_above_hull_meV_per_atom": 51, "magnetic_order": "none"}, "notes_on_the_results": {"notes": ["There are imaginary modes at 1 of the 4 wavevectors that were calculated. The lowest calculated mode is 39i cm⁻¹ at L. It has 57% of its kinetic energy on O and 26% on Hf. O moves furthest. So the crystal would distort at 0 K, unless zero-point motion prevents it. Heat can make such a structure stable, which harmonic phonons can't show.", "The sums over the modes don't count as values, since they need every mode to be real. With every imaginary mode, which is 1.2% of all, taken as a real one of the same size, the sums over the zone give a mean frequency of 421 cm⁻¹, a zero-point energy of 78.4 meV per atom, and at 298 K an entropy of 24.2 and a heat capacity of 17.6 J/(K·mol of atoms). The lowest gap in the spectrum runs from 158 to 174 cm⁻¹."]}, "run_times": {"this_property": ["Our DFT code, r²SCAN single point, 15 runs (13 atoms, 96 k-points): 10 to 24 s each on 4 vCPUs (AMD EPYC), summing to 5.4 min.", "Our DFT code, r²SCAN single point, 50 runs (26 atoms, 48 k-points): 13 to 20 s each on 16 vCPUs, summing to 13 min.", "Our DFT code, r²SCAN DFPT permittivity and Born charges with their ground state (13 atoms, 75 k-points, further k-points of its own for the field's response): 13 s on 16 vCPUs (AMD EPYC).", "phonopy, phonon spectrum and thermal properties from given force constants (13 atoms): 6 s on 4 vCPUs (AMD EPYC).", "phonopy, phonon density of states from given force constants (13 atoms): 4 s on 4 vCPUs (AMD EPYC).", "phonopy, phonon dispersion from given force constants (13 atoms): 1 s on 4 vCPUs (AMD EPYC).", "Together these used 4.0 vCPU-hours."]}}